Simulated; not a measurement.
{"formula": "ZrTiGe", "space_group": "P-62m", "property": "electric field gradients and quadrupole couplings", "method": {"name": "r²SCAN", "program": "dft", "known_error": "In our tests on 74 crystals, 83 quadrupole couplings of various elements lay typically 10% from the measured ones, and within 25% four times in five, though small ones can be far off."}, "notes": ["The gradients are for atoms at rest. Vzz is the tensor's principal value of largest size. A coupling is the size of eQVzz/h, for the isotope's tabulated quadrupole moment Q (Stone, IAEA, INDC(NDS)-0833, 2021). A site's number counts its element's sites in the structure's order."], "caution": "Some of these results are doubtful; see the notes after them.", "values": {"sites": {"Zr": {"Vzz_1e21_V_per_m2": -2.64, "asymmetry": 0.7, "isotope": "91Zr", "quadrupole_coupling_size_MHz": 11.2, "highest_NQR_line_MHz": 3.13}, "Ti": {"Vzz_1e21_V_per_m2": 1.79, "asymmetry": 0.74, "Vzz_axis": "along c", "isotope": "49Ti", "quadrupole_coupling_size_MHz": 10.7, "highest_NQR_line_MHz": 2.16}, "Ge1": {"Vzz_1e21_V_per_m2": -3.66, "asymmetry": 0.0, "isotope": "73Ge", "quadrupole_coupling_size_MHz": 17.4, "highest_NQR_line_MHz": 2.89}, "Ge2": {"Vzz_1e21_V_per_m2": 3.89, "asymmetry": 0.0, "isotope": "73Ge", "quadrupole_coupling_size_MHz": 18.4, "highest_NQR_line_MHz": 3.07}}}, "structure": {"cell": {"a": 7.097, "c": 3.738}, "sites": [["Zr", "3f", 0.4058, 0, 0], ["Ti", "3g", 0.7514, 0, 0.5], ["Ge", "1a", 0, 0, 0], ["Ge", "2d", "1/3", "2/3", 0.5]], "relaxed_in": "r²SCAN", "starting_structure": "a calculated one from the Open Quantum Materials Database"}, "ground_state": {"method": "r²SCAN", "program": "dft", "energy_above_hull_meV_per_atom": 8, "magnetic_order": "none"}, "notes_on_the_results": {"notes": ["At Zr, Ge1 and Ge2, a coarser mesh of k-points may change the gradient by up to a quarter, or by 0.04 × 10²¹ V/m² where it is small.", "The remaining notes are on the crystal's structure and ground state.", "The crystal lies 8 meV per atom above another structure of this formula, one from our own calculations in space group P4/nmm."]}, "run_times": {"this_property": ["r²SCAN single point with electric field gradients (9 atoms, 3,168 k-points): 22 s on 16 vCPUs (AMD EPYC).", "r²SCAN single point with electric field gradients (9 atoms, 1,377 k-points): 32 s on 4 vCPUs (AMD EPYC).", "Together these used 8.0 vCPU-minutes."]}}